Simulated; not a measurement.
{"formula": "Sc3NiAg", "space_group": "Fmmm", "property": "orbital make-up of the electronic states", "method": {"name": "r²SCAN, with Löwdin's projections of the states", "program": "our DFT code", "known_error": "In our tests on 61 crystals, our DFT code and VASP agreed within 0.05 eV on a centre and 1 point on a share nine times in ten, but another choice of orbitals often changes a share by 10 to 60% of itself, and typically moves a centre by 0.1 eV, or by 0.3 for an early metal's d and 0.7 for a metal's p."}, "notes": ["Our DFT code projects the states on free atoms' orbitals, made orthogonal by Löwdin's method, and our own script averages over energy, so counts and shares are approximate.", "A shell's centre is the mean energy of the middle 80% of its filled states, over all its element's atoms, and its marks are the means around their 10% and 90% points. Its count includes its share of the bonds, so a formally empty shell has one too.", "Energies are from the Fermi level, and states are counted down to −12 eV, or −17 for Sc 3d. A shell may have gaps between its marks, so its centre is a mean and needn't be a level. Weight in a distant band can pull a mark far out, and the centre too.", "Densities of states are of both spins, and are converged to about 5%, except beside narrow peaks and in dips. Those at the Fermi level are averaged over about 0.1 eV, so beside a steep edge they take in its tail.", "The rest of the states lies in shells that aren't named, such as most elements' outer s, or in no orbital, as between the atoms. Most metals' empty p shells aren't projected on, so their neighbours' counts and shares take in part of that weight.", "The d shell of Sc is wide enough to take in part of the neighbours' states, so its weight in the filled states and at the Fermi level can be too high."], "structure": {"cell": {"a": 5.928, "b": 8.872, "c": 14.917}, "sites": [["Sc", "8i", 0, 0, 0.1994], ["Sc", "16m", 0, 0.1902, 0.392], ["Ni", "8f", 0.25, 0.25, 0.25], ["Ag", "8g", 0.219, 0, 0]], "relaxed_in": "r²SCAN", "starting_structure": "a calculated one from the Alexandria database"}, "values": {"filled_shells": {"Sc 3d": {"electrons_per_atom": 1.9, "centre_eV": -1.55, "lower_mark_eV": -3.9, "upper_mark_eV": -0.2}, "Ni 3d": {"electrons_per_atom": 8.8, "centre_eV": -2.39, "lower_mark_eV": -2.9, "upper_mark_eV": -1.6}, "Ag 4d": {"electrons_per_atom": 9.7, "centre_eV": -5.27, "lower_mark_eV": -5.9, "upper_mark_eV": -4.6}}, "states_at_the_fermi_level_per_eV_per_atom": 0.82, "mean_states_per_eV_per_atom_in_ranges_from_the_fermi_level": {"−1.5 to 0 eV": 0.68, "−0.3 to 0 eV": 0.74, "0 to 0.3 eV": 1.09, "0 to 1.5 eV": 1.25}, "shares_at_the_fermi_level_percent": {"Sc 3d": 70, "Ni 3d": 8, "Ag 4d": 1, "the rest": 21}, "states_at_the_fermi_level_per_eV_per_atom_of_its_element": {"Sc 3d": 0.96, "Ni 3d": 0.34, "Ag 4d": 0.062}}, "ground_state": {"method": "r²SCAN", "program": "our DFT code", "energy_above_hull_meV_per_atom": 87, "magnetic_order": "none"}, "notes_on_the_results": {"notes": ["Within 1.5 eV of the Fermi level the density of states, per eV and atom and averaged over about 0.1 eV, is highest (1.69) at +0.85 eV. Within 1.5 eV of the Fermi level it is lowest (0.44) at −1.45 eV."]}, "run_times": {"this_property": ["Our DFT code, r²SCAN single point with density of states (10 atoms, 8×8×8 k-mesh, 14×14×14 k-mesh for the density of states): 79 s on 16 vCPUs (Intel Xeon)."]}}